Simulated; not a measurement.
{"formula": "C7H3NO4Pb", "space_group": "P2_1/c", "property": "refractive index and optical absorption", "method": {"name": "r²SCAN+rVV10 by independent particles, moved to HSE06's gap, without excitons, local fields, phonons or spin–orbit coupling", "program": "dft", "known_error": "In our tests on 54 crystals with direct gaps over 1.2 eV, it missed the refractive index measured below the gap by 3% on average, while Abbe numbers were about a quarter too high, and absorption near the edge was often only half the measured."}, "notes": ["Local fields would lower the index and the absorption most for light polarised perpendicular to its layers. In our tests on four layered semiconductors, that index less the one within the layers was 0.2 to 0.6 too high, so a large birefringence may be half the real one, and a small one many times too small or of the wrong sign. If p, d or f levels of Pb form a band edge, spin–orbit coupling mixes them, which can brighten a weak or forbidden transition, though not one that parity forbids, and can shrink the spread between polarisations.", "The onsets share the error of HSE06's gap. In our tests on 150 semiconductors to which it gave 1 to 4 eV, HSE06 missed the measured gap by 0.3 eV on average, and was up to about 1 eV too narrow in ionic ones.", "Coordinates of k are in the reciprocal axes of the conventional cell.", "The remaining notes are on the crystal's structure and ground state.", "The gap in r²SCAN+rVV10 is typically 20 to 30% too narrow, by our tests."], "values": {"refractive_index_at_long_wavelengths": 1.88, "electronic_permittivity": 3.52, "refractive_index_at_589_nm": 1.93, "refractive_index_at_589_nm_by_polarisation": {"at 40° from c": 1.77, "along b": 1.97, "at 15° from a": 2.03}, "birefringence_at_long_wavelengths": 0.244, "birefringence_at_589_nm": 0.265, "abbe_number": 23, "onset_of_direct_absorption_at_1_per_μm_eV": 4.23, "onset_above_band_gap_eV": 0.33, "onset_of_direct_absorption_at_10_per_μm_eV": 4.84, "direct_absorption_at_589_nm_per_μm": 0, "efficiency_of_an_ideal_solar_cell_0.5_μm_thick_by_direct_absorption_percent": 0.0}, "structure": {"cell": {"a": 9.622, "b": 5.543, "c": 14.976, "beta": 115.32}, "sites": [["Pb", "4e", 0.0026, 0.2465, 0.1159], ["C", "4e", 0.1961, 0.2452, 0.4638], ["C", "4e", 0.2135, 0.5934, 0.7604], ["C", "4e", 0.2863, 0.1281, 0.9164], ["C", "4e", 0.2979, 0.6942, 0.3223], ["C", "4e", 0.42, 0.2256, 0.9176], ["C", "4e", 0.436, 0.6134, 0.3243], ["C", "4e", 0.4987, 0.0996, 0.8739], ["O", "4e", 0.0771, 0.1454, 0.9603], ["O", "4e", 0.0907, 0.5259, 0.7657], ["O", "4e", 0.2394, 0.0422, 0.5007], ["O", "4e", 0.2635, 0.4987, 0.7045], ["N", "4e", 0.2287, 0.5793, 0.3707], ["H", "4e", 0.3938, 0.667, 0.6231], ["H", "4e", 0.4616, 0.1027, 0.4524], ["H", "4e", 0.492, 0.7142, 0.2871]], "relaxed_in": "r²SCAN+rVV10", "starting_structure": "a measured one from the Crystallography Open Database"}, "ground_state": {"method": "r²SCAN+rVV10", "program": "dft", "energy_above_hull_meV_per_atom": 183, "magnetic_order": "none"}, "notes_on_the_results": {"notes": ["Every transition is moved up by 0.99 eV, which makes the least direct gap 3.90 eV, as in HSE06. That is also its band gap.", "The transition across r²SCAN+rVV10's least direct gap, at the zone-boundary point k = (0, 0.5, 0), is weak: its Kane energy 2|p|²/m is 0.01 eV, as a mean over polarisations. Several states lie at each end, and the Kane energy is summed over those at one end. The first transition at that point whose mean Kane energy is 1 eV or more lies 1.01 eV higher.", "Direct absorption that is under 1 per μm, but can still matter in a thick piece, begins at the least direct gap of 3.90 eV.", "Some polarisation reaches 1 per μm at 3.97 eV, and at 4.39 eV all of them do, a spread of 0.41 eV. The first polarisation lies at 57° from c and the last at 32° from a, 90° apart. In between, the strongest absorption falls back to 0.70 per μm, at 4.19 eV.", "Up to 11 eV, the mean ε₂, smoothed by 0.1 eV, has peaks of 4.5 at 5.4 eV and 3.4 at 8.2 eV."]}, "run_times": {"this_property": ["HSE06 single point with band energies (64 atoms, 18 k-points, bands at 6 k-points): 53 s on 32 vCPUs (Intel Xeon).", "r²SCAN+rVV10 single point with independent-particle optics (64 atoms, 24 k-points, 12-point k-mesh for the optics, 314 bands, k·p interpolation between the k-points): 79 s on 16 vCPUs (Intel Xeon).", "r²SCAN+rVV10 single point with independent-particle optics (64 atoms, 24 k-points, 1 k-point for the optics, 93 empty bands): 2.2 min on 16 vCPUs (Intel Xeon).", "Together these used 85 vCPU-minutes."]}}